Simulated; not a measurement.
{"formula": "La8Rh3Ir2", "space_group": "C2/m", "property": "magnetic ground state among collinear orders", "method": {"name": "r²SCAN", "program": "dft", "known_error": "On metals with no moment on V to Ni or in an f shell in our tests, it told rightly whether a magnet has a net moment or is an antiferromagnet in 4 of 7, gave moments to 7 of 18 that have no magnetic order, and made weak magnets' moments several times too large. Its competing phases and elements may have used any of our builds. Put on one zero, their energies agreed within 0.13 meV per atom in nine of ten, but about one magnetic run in fifty ended in another state."}, "notes": ["The values with spin–orbit coupling rest on a further run, with no atom moved and the spins started along c. All the others leave it out.", "The polarisation is averaged over about 0.1 eV.", "This is the lowest state found from seven collinear starts."], "caution": "Some of these results are doubtful; see the notes after them.", "structure": {"cell": {"a": 14.589, "b": 8.452, "c": 7.099, "beta": 110.18}, "sites": [["La", "4i", 0.1175, 0, 0.7436], ["La", "4i", 0.3765, 0, 0.2855], ["La", "8j", 0.1269, 0.2347, 0.2675], ["Rh", "2a", 0, 0, 0], ["Rh", "4h", 0, 0.2539, 0.5], ["Ir", "4i", 0.2553, 0, 0.5273]], "relaxed_in": "r²SCAN", "starting_structure": "a calculated one from the Alexandria database"}, "values": {"magnetic_order": "ferromagnetic", "kind_of_order_is_decided_in_this_method": false, "net_moment_μB_per_formula_unit": 0.43, "magnetisation_T": 0.012, "spin_polarisation_at_fermi_level_percent": 17, "with_spin_orbit": {"net_spin_moment_μB_per_formula_unit": 0.33}, "without_it_on_the_same_k_points": {"net_spin_moment_μB_per_formula_unit": 0.36}}, "ground_state": {"method": "r²SCAN", "program": "dft", "energy_above_hull_meV_per_atom": 23}, "notes_on_the_results": {"notes": ["Its moments are too faint for the states to be ranked, so the kind of order isn't decided.", "The moment lies between the atoms. DFT often gives a metal weak moments that the real one lacks, so this one's may not be real."]}}